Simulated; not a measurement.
{"material": "amorphous Y₀.₈Ta₀.₂O₁.₇ on GaN", "family": "amorphous insulators on GaN and silicon carbide", "design": {"channel": "GaN", "host": "Y", "guest": "Ta", "share": 0.2, "nitrogen": 0}, "what": "band alignment of amorphous Y₀.₈Ta₀.₂O₁.₇ on GaN(0001)", "method": "The line-up is the mean of 10 stacks in r²SCAN, and the insulator's edges are the median of 6 vibrating cells in dielectric-dependent PBE0. All were quenched with the learned potential PET-MAD. The channel's edges are HSE06's, with spin–orbit coupling. The code is our DFT code, but for the channel's lattice and spin–orbit shift and the permittivity, which are VASP's. The interfaces are abrupt, with no interlayer. A stack has a gap if r²SCAN gives it over 0.3 eV at its one k-point. The others are averaged in, and the barriers are unsound if they are the majority. The optical permittivity is from r²SCAN in VASP.", "check_against_measurements": {"summary": "Barriers for holes were compared with 18 photoemission values from three groups, mostly of simple oxides on GaN. A change of insulator within one group's values was 0.63 eV off, against 1.03 eV for predicting no change, but among the metal oxides alone it was hardly better than predicting no change. Barriers for electrons failed the same check (1.6 eV off, no better than no change), and oxynitrides, the interface's own dipole and the other properties are unchecked.", "properties": {"barrier for holes": {"bar": "missed, with an error in a change of 0.63 eV, where 0.5 was allowed and predicting no change gives 1.03", "least_change_taken_as_resolved": "0.65 eV"}}, "failed": {"barrier for electrons": "an error in a change of 1.63 eV, against a bar of 0.50 and 1.60 for predicting no change"}}, "known_limit": "Against 12 measured cases on GaN and SiC, ten of this method's conduction edges were within about 0.8 eV, as often high as low. MgO's was about 3 eV too low, and that of an oxide of Al and Ti 1.5 eV too high. So a change in the barrier for electrons between insulators was no better than predicting none.", "caveats": ["By our own rule, a cell is partly crystallised if its cations' strongest Bragg peak is over half a perfect crystal's. Glassy ones have 0.15 to 0.4 of it, and some lie between.", "The hybrid's gaps of these glasses can miss those of real films by about 2 eV either way. Silica's is 9.9 eV against a measured 8.9 (Afanas'ev and Stesmans, 2000), and MgO's barriers on GaN are 2.3 eV for holes and 0.1 for electrons, against a measured 1.2 and 2.8 (Supardan and colleagues, 2019)."], "percent_of_stacks_with_a_gap": 100.0, "channel_gap_ev": 3.154, "values": {"electron_barrier_ev": 1.481, "hole_barrier_ev": 1.203, "insulator_gap_ev": 5.838, "density_g_cm3": 5.761, "optical_permittivity": 3.906}, "standard_errors_of_sampling": {"electron_barrier_ev": 0.135, "hole_barrier_ev": 0.129, "insulator_gap_ev": 0.098, "density_g_cm3": 0.06, "optical_permittivity": 0.036}, "partly_crystallised_but_counted_with_the_rest": {"stacks": "0 of 10", "cells_of_the_glass": "1 of 6"}, "definitions": "The barrier for holes is the channel's valence edge less the insulator's, and that for electrons is the insulator's conduction edge less the channel's. By our own rule, the glass's valence edge passes over one filled level for every 20 anions, which in oxides usually puts it 0.2 to 0.7 eV under the highest, and with nitrogen can put it further. Its conduction edge passes over up to as many empty levels that are spread over fewer than ten atoms.", "run_times": ["r²SCAN and HSE06 on the channel's crystal in our DFT code (4 atoms): 11 s on 16 vCPUs (Intel Xeon).", "melt, quench and vibrations of the glass with PET-MAD, 6 runs (97 atoms): 1,615 to 3,636 s each on 4 vCPUs (AMD EPYC).", "r²SCAN relaxation of the glass in our DFT code, 6 runs (97 atoms): 122 to 611 s each on 16 vCPUs (AMD EPYC, Intel Xeon).", "levels of the glass in our DFT code, once with HSE06 and twice with dielectric-dependent PBE0, 6 runs (97 atoms): 213 to 469 s each on 16 vCPUs (AMD EPYC, Intel Xeon).", "melt and quench of the insulator on the channel with PET-MAD, 10 runs (285 atoms): 750 to 3,340 s each on 16 vCPUs (AMD EPYC, Intel Xeon).", "r²SCAN relaxation of the stack in our DFT code, 10 runs (375 atoms): 489 to 903 s each on 16 vCPUs (AMD EPYC, Intel Xeon)."]}